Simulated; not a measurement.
{"formula": "Tm3Fe4Ge4", "space_group": "Immm", "property": "surface energy and work function", "of": {"face": "(0 1 1)", "termination": "Tm, with Fe at 0.13 Å beneath it as cut"}, "method": {"name": "r²SCAN on a slab", "program": "our DFT code", "known_error": "In our r²SCAN tests on four faces of Fe and Ni, work functions were 0.25 to 1.0 eV too low, and Fe's mean surface energy matched measurement; other magnets' are untested."}, "notes": ["The slab was started in the crystal's magnetic order, and no other was tried at the face.", "The surface stress is rough: in our test on one face of a metal, it went from 0.8 to 1.9 N/m with the mesh and the thickness.", "The moments are sizes, for each element's outermost atoms, however deep those lie. Each is within a sphere whose radius is about 0.4 of its atom's shortest bond, so a change in that bond at the face changes the value by that alone.", "The cut breaks 12.9 Tm–Fe (3.06 to 3.07 Å), 12.9 Tm–Ge (2.99 to 3.00 Å), 6.4 Fe–Ge (2.59 Å), 3.2 Ge–Ge (2.64 Å) and 3.2 Tm–Tm (3.42 Å) bonds per nm², for the two new faces together.", "The slab is bare and stoichiometric. A learned potential (PET-OMat) chose its cut and starting positions, from which r²SCAN relaxed it. A reconstruction may have been missed, and no other thickness was tried.", "The remaining notes are on the crystal's structure and ground state.", "Tm is calculated as trivalent, with its 4f electrons held in the core, so their moment and levels are left out. Its PAW file is pslibrary's, regenerated with an added f projector that was set by agreement with VASP.", "r²SCAN puts the magnetic metals Cr, Fe and Co too low in energy beside many of their compounds, so one that has been made can seem unstable, most of all where that element is among its competing phases.", "r²SCAN can give a metal moments that are too large, or that the real one lacks, and can choose the wrong order."], "values": {"surface_energy_J_per_m2": 1.36, "work_function_eV": 3.32, "tensile_surface_stress_averaged_over_directions_N_per_m": 0.9, "outer_atoms_move_out_from_slab_middle_A": {"Tm": -0.01}, "moment_within_spheres_of_topmost_atoms_μB": {"Fe": 2.83}, "their_moment_within_spheres_in_the_crystal_μB": {"Fe": 2.62}}, "structure": {"cell": {"a": 4.139, "b": 6.775, "c": 13.409}, "sites": [["Tm", "2a", 0, 0, 0], ["Tm", "4j", 0.5, 0, 0.3725], ["Fe", "8l", 0, 0.3218, 0.3273], ["Ge", "4h", 0, 0.1952, 0.5], ["Ge", "4i", 0, 0, 0.2227]], "relaxed_in": "r²SCAN", "starting_structure": "a calculated one from the Materials Project", "slab": {"atoms": 44, "thickness_A": 12.1, "surface_cell": {"a": 7.79, "b": 8.28, "gamma": 105.4}}}, "ground_state": {"method": "r²SCAN", "program": "our DFT code", "energy_above_hull_meV_per_atom": 26, "magnetic_order_without_4f_moments": "antiferromagnetic"}, "run_times": {"this_property": ["The learned potential PET-OMat, first guess at the structure, which DFT may not use (22 atoms): 7 s on 4 vCPUs (Intel Xeon).", "The learned potential PET-OMat, screening and relaxations of candidate slabs, 3 runs (at most 96 atoms): from 88 s (1 face) to 5.4 min (10 faces) on 16 vCPUs, summing to 8.8 min.", "Our DFT code, r²SCAN relaxation in a fixed cell, 4 runs (spin-polarised, cell with vacuum): from 4.7 min (44 atoms, 25 k-points, 6 steps) to 23 min (66 atoms, 15 k-points, 17 steps) on 16 vCPUs, summing to 56 min.", "Our DFT code, r²SCAN single point, 7 runs (spin-polarised): from 3.0 min (22 atoms, 595 k-points) to 25 min (66 atoms, 35 k-points, cell with vacuum) on 16 vCPUs (Intel Xeon), summing to 78 min.", "Together these used 38 vCPU-hours.", "These runs were for 4 cuts of its faces together."]}}